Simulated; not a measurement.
{"formula": "BaBi2Ga2O7", "space_group": "C2", "property": "dielectric response", "method": {"name": "r²SCAN perturbation theory, at 0 K", "program": "dft", "known_error": "In our tests of r²SCAN on salts of Pb or Bi, without spin–orbit coupling, the static permittivity was typically 17% from the measured one and up to 68% (12 crystals), and no electronic permittivity under 10 was compared with a measurement."}, "notes": ["r²SCAN can greatly overstate the polar distortion of a salt of Pb or Bi, and the frequencies and the static permittivity may then be well off.", "The indices and the reflectance, at normal incidence, hold well below the gap and above the vibrations, and the polarisability is by Clausius and Mossotti's relation. A single permittivity is a mean over directions, and the single index and the reflectance follow from the mean electronic permittivity. The principal indices are listed lowest first, and the birefringence is their spread.", "Tensors have x along a and y in the plane of a and b, and a Born tensor is that of the atom at its site's listed position, with a row for each direction of the field. An element's sites are numbered in the structure's order.", "The listed frequencies are harmonic, at Γ and transverse, with each degenerate set given once. Stability away from Γ wasn't calculated.", "The static permittivity is for a cell that keeps its shape, so it leaves out any part from a piezoelectric strain.", "The remaining notes are on the crystal's structure and ground state.", "With spin–orbit coupling a gap in r²SCAN is usually too narrow, so it needn't be nearer the real one than the gap without."], "values": {"static_permittivity": 10.2, "electronic_permittivity": 3.7, "ionic_permittivity": 6.46, "refractive_index": 1.92, "principal_refractive_indices": [1.811, 1.971, 1.98], "birefringence": 0.169, "reflectance_below_the_gap": 0.1, "electronic_polarisability_Å3_per_formula_unit": 24.2, "static_permittivity_tensor": [[12.0, 0, 1.65], [0, 10.6, 0], [1.65, 0, 7.85]], "electronic_permittivity_tensor": [[3.92, 0, 0.03], [0, 3.89, 0], [0.03, 0, 3.28]], "born_charges_e": [{"site": "Ba", "mean": 2.86, "tensor": [[2.51, 0, -0.07], [0, 2.62, 0], [0.09, 0, 3.44]]}, {"site": "Bi", "mean": 2.97, "tensor": [[3.66, 0.52, 0.46], [0.16, 3.09, 0.16], [0.42, 0.15, 2.15]]}, {"site": "Ga", "mean": 2.74, "tensor": [[2.99, -0.37, -0.08], [0.55, 3.18, -0.21], [-0.12, -0.16, 2.04]]}, {"site": "O1", "mean": -2.16, "tensor": [[-2.04, 0, -0.34], [0, -2.11, 0], [-0.23, 0, -2.33]]}, {"site": "O2", "mean": -2.03, "tensor": [[-2.15, 0.9, 0.59], [0.8, -2.57, -0.31], [0.34, 0.04, -1.37]]}, {"site": "O3", "mean": -2.07, "tensor": [[-2.91, 0.24, -0.66], [0.41, -1.6, 0.49], [-0.28, 0.48, -1.7]]}, {"site": "O4", "mean": -1.95, "tensor": [[-1.82, -0.41, -0.11], [-0.53, -2.35, 0.7], [-0.31, 0.38, -1.68]]}], "infrared_active_frequencies_cm-1": [43, 51, 77, 84, 89, 100, 118, 124, 131, 153, 172, 190, 200, 211, 220, 236, 244, 252, 258, 357, 436, 445, 466, 488, 499, 558, 584, 587, 610, 618, 675, 687, 759], "permittivity_that_each_adds": [0.05, 0.29, 0.12, 0.06, 0.28, 1.53, 0.66, 0.45, 0.0, 0.18, 0.13, 0.03, 0.07, 0.07, 0.01, 0.07, 0.06, 0.05, 0.54, 0.28, 0.32, 0.01, 0.18, 0.25, 0.21, 0.04, 0.0, 0.27, 0.03, 0.15, 0.01, 0.04, 0.03], "other_optical_frequencies_cm-1": [], "highest_polar_longitudinal_frequency_cm-1": 774}, "structure": {"cell": {"a": 9.858, "b": 5.453, "c": 8.574, "beta": 111.51}, "sites": [["Ba", "2a", 0, 0, 0], ["Bi", "4c", 0.2115, 0.9691, 0.6447], ["Ga", "4c", 0.0586, 0.5046, 0.719], ["O", "2b", 0, 0.6159, 0.5], ["O", "4c", 0.0827, 0.1714, 0.7436], ["O", "4c", 0.0816, 0.5966, 0.198], ["O", "4c", 0.2275, 0.6848, 0.8127]], "relaxed_in": "r²SCAN", "starting_structure": "a calculated one from the Alexandria database"}, "ground_state": {"method": "r²SCAN", "program": "dft", "energy_above_hull_meV_per_atom": 41, "magnetic_order": "none"}, "notes_on_the_results": {"notes": ["Of the 6.46 that the ions add to the mean permittivity, 1.53 comes from the vibration at 100 cm⁻¹ (kinetic energy 49% O, 25% Ba and 19% Ga), 0.66 from that at 118 cm⁻¹ (72% Ba, 14% O and 11% Bi) and 0.54 from that at 258 cm⁻¹ (61% O and 37% Ga). The lowest vibration that adds 0.1 or more is at 51 cm⁻¹ (67% Bi, 17% O and 15% Ga), and adds 0.29. The polar vibrations' mean frequency, weighted by what each adds and taken over inverse squares, is 121 cm⁻¹. That leaves out those under 51 cm⁻¹, which together add only 0.05.", "The lowest optical vibration's kinetic energy is 65% Bi, 20% O and 14% Ga, and the highest one's 95% O.", "The remaining notes are on the crystal's structure and ground state.", "Without spin–orbit coupling, a wide gap in r²SCAN of an oxide of Bi is typically within about 10% of the measured edge of absorption."]}, "run_times": {"this_property": ["r²SCAN DFPT Γ-point phonons, permittivity and Born charges with their ground state (12 atoms, 48 k-points, further k-points of its own for the field's response): 25 s on 16 vCPUs (AMD EPYC)."]}}